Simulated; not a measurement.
{"formula": "Tl4Mg3Cl10", "space_group": "I4/mmm", "property": "band gap", "method": {"name": "HSE06, without phonons or spin–orbit coupling, but for the values that name the coupling", "program": "dft", "known_error": "In our tests on ten halides of Tl or Pb, HSE06 without spin–orbit coupling missed the measured gap by 0.3 eV on average, either way."}, "notes": ["HSE06's band edges were sought on its k-mesh, at points where the ground state's bands lie at or near their edges, and where its own levels pointed to a narrower gap. So a place that symmetry doesn't fix is usually taken from those bands, and is only rough.", "The change that spin–orbit coupling makes to the gap is from HSE06 made self-consistent with it.", "In our tests on five halides of Tl or Pb, HSE06's gap with the coupling was 0.4 to 1.0 eV narrower than the measured one.", "Coordinates of k are in the reciprocal axes of the conventional cell."], "structure": {"cell": {"a": 4.93, "c": 35.468}, "sites": [["Tl", "4e", 0, 0, 0.2987], ["Tl", "4e", 0, 0, 0.4316], ["Mg", "2a", 0, 0, 0], ["Mg", "4e", 0, 0, 0.141], ["Cl", "4c", 0, 0.5, 0], ["Cl", "4e", 0, 0, 0.0698], ["Cl", "4e", 0, 0, 0.21], ["Cl", "8g", 0, 0.5, 0.138]], "relaxed_in": "r²SCAN+rVV10", "starting_structure": "a calculated one from the Alexandria database"}, "values": {"band_gap_eV": 5.09, "gap_type": "indirect, but nearly direct", "valence_top_at": "near k = (0.45, 0, 0.01)", "conduction_bottom_at": "zone-boundary point k = (0.5, 0, 0.5)", "least_direct_gap_eV": 5.1, "least_direct_gap_at": "near k = (0.49, 0, 0.11)", "band_gap_with_spin_orbit_eV": 4.8, "gap_type_with_spin_orbit": "direct, or nearly so", "least_direct_gap_with_spin_orbit_eV": 4.8}, "ground_state": {"method": "r²SCAN+rVV10", "program": "dft", "energy_above_hull_meV_per_atom": 14, "band_gap_eV": 4.49, "band_gap_with_spin_orbit_eV": 4.17, "magnetic_order": "none"}, "notes_on_the_results": {"notes": ["At their nearest, the two edges' k-points lie 0.11 Å⁻¹ apart."]}, "run_times": {"this_property": ["HSE06 single point with band energies, 2 runs (17 atoms, 25 k-points): 26 s (bands at 7 k-points) and 47 s (bands at 3 k-points) on 16 vCPUs.", "HSE06+SOC single point with band energies (17 atoms, 25 k-points, bands at 3 k-points): 68 s on 32 vCPUs (AMD EPYC).", "Together these used 56 vCPU-minutes."]}}